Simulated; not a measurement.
{"formula": "ScMgZnSn", "space_group": "Pmmm", "property": "relaxed structure and formation energy", "method": {"name": "r²SCAN", "program": "dft", "known_error": "On alloys and other crystals with few anions or none in our tests, it missed measured formation enthalpies by 0.05 eV per atom and volumes by 1.5% on average. Its competing phases and elements may have used one too. Put on one zero, their energies agreed within 0.13 meV per atom in nine of ten, but about one magnetic run in fifty ended in another state."}, "notes": ["A learned potential took the relaxation's first steps, and DFT finished it. No distortion of lower symmetry was looked for, except any that an order of spins or orbitals brings, so the crystal may be unstable against one.", "The values with spin–orbit coupling rest on a further run, with no atom moved. All the others leave it out.", "The hull is built from a list of measured and predicted phases of these elements, in the same method. Most of those were relaxed by a learned potential and then loosely by DFT, which in a few left the potential's cell as it was.", "In our tests the cohesive energies of 22 transition metals missed by 0.4 eV per atom on average, and a compound carries its elements' errors in proportion.", "The states at the Fermi level are averaged over about 0.1 eV.", "Our list of phases has no other structure of this formula, so none was compared.", "r²SCAN puts grey tin, the reference for Sn, about 0.1 eV per atom too far below white tin, the metal (against the real difference in Mehl et al., arXiv:2010.07168). So a metal's formation energy can be about 0.1 eV too high for each Sn atom, as our fit to measured intermetallics also finds, with a wide scatter. That changes its energy above the hull only where elemental Sn is a competing phase."], "structure": {"cell": {"a": 4.16, "b": 4.301, "c": 4.434}, "sites": [["Sc", "1a", 0, 0, 0], ["Mg", "1g", 0, 0.5, 0.5], ["Zn", "1d", 0.5, 0, 0.5], ["Sn", "1f", 0.5, 0.5, 0]], "relaxed_in": "r²SCAN", "before_relaxation": {"source": "a calculated one from the Alexandria database", "space_group": "Pmmm", "cell": {"a": 4.179, "b": 4.319, "c": 4.471}, "sites": [["Sc", "1a", 0, 0, 0], ["Mg", "1g", 0, 0.5, 0.5], ["Zn", "1d", 0.5, 0, 0.5], ["Sn", "1f", 0.5, 0.5, 0]]}}, "values": {"formation_energy_eV_per_atom": -0.408, "energy_above_hull_meV_per_atom": 29, "cohesive_energy_eV_per_atom": 3.03, "band_gap_eV": 0.0, "states_at_fermi_level_per_eV_per_atom": 0.31, "unenhanced_sommerfeld_coefficient_mJ_per_K2_per_mol_of_atoms": 0.73, "density_g_per_cm3": 5.3, "volume_Å3_per_atom": 19.83, "magnetic_order": "none", "formation_energy_with_spin_orbit_eV_per_atom": -0.408, "band_gap_with_spin_orbit_eV": 0.0, "states_at_fermi_level_with_spin_orbit_per_eV_per_atom": 0.31, "dimensions_of_bonding": 3, "is_polar": false, "nearest_neighbours_Å": {"Mg–Zn": 2.99, "Sc–Sn": 2.99}, "neighbours": {"Sc": "4 Sn at 2.99 Å, 4 Zn at 3.04 Å and 4 Mg at 3.09 Å", "Mg": "4 Zn at 2.99 Å, 4 Sn at 3.04 Å and 4 Sc at 3.09 Å [cuboctahedron]", "Zn": "4 Mg at 2.99 Å, 4 Sc at 3.04 Å and 4 Sn at 3.09 Å [cuboctahedron]", "Sn": "4 Sc at 2.99 Å, 4 Mg at 3.04 Å and 4 Zn at 3.09 Å [cuboctahedron]"}, "lowest_mixture_of_other_formulas": [{"formula": "MgZn2", "space_group": "P6_3/mmc", "share_of_atoms": 0.375, "formation_energy_eV_per_atom": -0.165, "structure_is_from": "the Materials Project"}, {"formula": "Sc6Sn5", "space_group": "Ibam", "share_of_atoms": 0.344, "formation_energy_eV_per_atom": -0.729, "structure_is_from": "the Materials Project"}, {"formula": "ScMgSn", "space_group": "I4/mmm", "share_of_atoms": 0.188, "formation_energy_eV_per_atom": -0.531, "structure_is_from": "our own calculations"}, {"formula": "Mg2Sn", "space_group": "Fm-3m", "share_of_atoms": 0.094, "formation_energy_eV_per_atom": -0.26, "structure_is_from": "the Materials Project"}], "energy_above_that_mixture_meV_per_atom": 29}, "notes_on_the_results": {"notes": ["The formation energy is relative to hcp Sc (ferromagnetic in r²SCAN, unlike the real metal; the moments lower that metal by about 40 meV per Sc atom), hcp Mg, hcp Zn and grey Sn.", "No lower state came from starting with parallel or opposed spins."]}, "run_times": {"relaxation_and_ground_state": ["The learned potential PET-MAD, first guess at the structure, which DFT may not use (4 atoms): 9 s on 4 vCPUs (Intel Xeon).", "r²SCAN single point, 11 runs: from 6 s (4 atoms, 392 k-points, light settings) to 16 s (8 atoms, 192 k-points, spin-polarised, light settings) on 4 vCPUs (AMD EPYC), summing to 1.8 min.", "r²SCAN relaxation (4 atoms, 490 k-points, 5 steps): 15 s on 4 vCPUs (AMD EPYC).", "r²SCAN relaxation (4 atoms, 2,640 k-points, 5 steps): 17 s on 16 vCPUs (AMD EPYC).", "r²SCAN single point with band energies (4 atoms, 588 k-points, bands at 452 k-points): 14 s on 4 vCPUs (AMD EPYC).", "r²SCAN single point with density of states (4 atoms, 2,000 k-points): 21 s on 4 vCPUs (AMD EPYC).", "r²SCAN+SOC single point with density of states (4 atoms, 2,000 k-points): 21 s on 16 vCPUs (AMD EPYC).", "Together these used 21 vCPU-minutes."]}}